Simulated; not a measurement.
{"material": "amorphous Mg₇₀Ag₁₅Cu₁₅", "nominal_atomic_percent": {"Ag": 15.0, "Cu": 15.0, "Mg": 70.0}, "how_its_cells_were_made": "The learned potential PET-MAD-S 1.6 cooled 6 melts of about 100 atoms (starting temperature 1300 to 1400 K) at 14 to 16 K/ps, with its pressure corrected to DFT's, to 45% of their starting temperature, and then to 300 K in a few ps. VASP, in r²SCAN at one k-point, without spin, then relaxed each glass's atoms and volume at 0 K. So fast a quench leaves more disorder than a real glass has, and the composition may really crystallise or unmix.", "cells": 6, "density": {"method": "The volume that VASP's r²SCAN gave after the learned potential's quench.", "known_error": "Against 31 measured amorphous metals it was 3% high on average, and its root-mean-square error in a change was 9%.", "g_per_cm3": 3.68}, "resistivity": {"method": "Calculated by the Kubo–Greenwood formula, in r²SCAN without spin, by our plane-wave PAW DFT code, at 500 eV on a shifted 3×3×3 mesh. The formula's delta function is broadened to a half-width of 0.1 eV at 1/e of its height. The cells' conductivities are averaged over the axes and then over the cells. The structure is VASP's relaxed one, with no thermal motion, so the temperature enters only by the Fermi function. Spin–orbit coupling, localisation beyond the cell, and a real sample's impurities, voids and surfaces are left out.", "known_error": "It narrowly missed our bar on 93 measured amorphous metals with under 40% of Mn, Fe and Co. It was about 10% low on average, and the root-mean-square error of the logarithm was 26% (32% among films), against 53% for one constant. By a split made afterwards, the 71 that are based on transition metals give 21% against 28%, with 83% of clearly different pairs in the right order, where our bar is 85%. All ten that measure over 300 µΩ cm came out at 0.4 to 0.7 of that. Only one of the 93 held nitrogen, and none was a boride or phosphide of an early transition metal.", "numerical_tests": "In tests on other cells, a 4×4×4 mesh moved seven resistivities by −2 to +7%. In PBEsol, 200 atoms moved three glasses' by about 1%, and raised a better conductor's by 19%. Our own sum on VASP's matrix elements agreed within 3% in three cells, in r²SCAN and PBEsol.", "cautions": ["Some of these results are doubtful; see the notes after them."], "at_300_k_microohm_cm": 70.1, "its_standard_error_over_the_cells": 10.0, "by_cell_microohm_cm": {"1": 50.6, "2": 133.0, "3": 78.7, "4": 62.0, "5": 71.0, "6": 65.0}, "at_other_broadenings_microohm_cm": {"0.05 eV": 97.2, "0.2 eV": 73.5, "0.4 eV": 77.4}, "notes_on_the_results": {"cautions": ["In cells 1, 2, 3, 4 and 6, the program found no broadening at which the conductivity is level at 300 K.", "Halving or doubling the broadening changes it by over a fifth, so it isn't converged.", "Among the 16 checked alloys that were calculated at under 100 µΩ cm, one constant did nearly as well as this method (27% against 24%), and so good a conductor can need a larger cell."]}}, "thermal_conductivity": {"method": "The electrons' part is from the same Kubo–Greenwood sums, in r²SCAN without spin, by our plane-wave PAW DFT code. The vibrations' part is by the harmonic theory of Allen and Feldman, in r²SCAN without spin, by our plane-wave PAW DFT code. That relaxed the atoms of cells 1 and 2 again, and found the force constants by perturbation theory, at 500 eV and Γ with the levels smeared by 0.2 eV. They were interpolated to 4×4×4 wavevectors, and the theory's delta function was given a standard deviation of 0.56 to 0.57 meV. The structure is frozen at every temperature. Anharmonicity and the long free paths of sound waves are left out.", "known_error": "It failed our check on 17 totals from laboratories, with a root-mean-square error of the logarithm of 44%, against 42% for a guess from one resistivity for all. Without one paper's three Fe–Sn films, whose values are indirect, those are 27 and 39%. By a split made afterwards, the seven non-magnetic ones, all bulk glasses of Zr or Pd, give 9 and 15%, but are too few to judge by. The electrons' part has the resistivity's error. In five non-magnetic glasses the vibrations' part was 0.4 to 0.8 of what the measured total leaves after the Wiedemann–Franz law. Only room temperature was compared.", "cautions": ["Some of these results are doubtful; see the notes after them."], "total_at_300_k_w_per_m_k": 9.56, "electrons_part_at_300_k_w_per_m_k": 9.04, "their_lorenz_number_v2_per_k2": 2.11e-08, "vibrations_part_at_300_k_w_per_m_k": 0.52, "total_by_temperature_w_per_m_k": {"100 K": 3.99, "150 K": 5.5, "200 K": 6.82, "250 K": 8.14, "300 K": 9.56, "400 K": 12.8, "500 K": 16.7, "600 K": 21.3}, "notes_on_the_results": {"cautions": ["Halving or doubling the broadening changes the electrons' part by over a fifth, so it isn't converged."]}}, "thermopower": {"method": "The same Kubo–Greenwood sums, in r²SCAN without spin, by our plane-wave PAW DFT code.", "known_error": "It isn't converged in the mesh or the broadening, and halving or doubling that flipped its sign in about a third of 270 alloys. In three papers' nine glasses, eight of them based on Ca or Ga, its sign was right, and its root-mean-square error was 4 µV/K, against 6 for guessing zero. It didn't follow their changes with composition.", "at_300_k_microvolt_per_k": -5.3, "its_standard_error_over_the_cells": 2.0, "at_other_broadenings_microvolt_per_k": {"0.05 eV": -5.9, "0.2 eV": -1.4}}, "density_of_states": {"method": "Our sums over the same levels, in r²SCAN without spin, by our plane-wave PAW DFT code, each broadened by exp(−x²/s²) with s = 0.15 eV, and counting both spins.", "known_error": "It wasn't checked against measurements. A measured Sommerfeld coefficient is larger than the bare one, by the electrons' coupling to vibrations and spins.", "at_the_fermi_level_per_ev_and_atom": 0.26, "bare_sommerfeld_coefficient_mj_per_k2_and_mole_of_atoms": 0.6, "by_depth_below_the_fermi_level_per_ev_and_atom": {"0.5 eV": 0.4, "1 eV": 0.37, "1.5 eV": 0.31, "2 eV": 0.35, "2.5 eV": 0.6, "3 eV": 1.38, "3.5 eV": 1.14, "4 eV": 0.57, "4.5 eV": 0.27, "5 eV": 0.65, "5.5 eV": 1.89, "6 eV": 0.9, "6.5 eV": 0.19, "7 eV": 0.13, "7.5 eV": 0.08, "8 eV": 0.03}}, "thermodynamics": {"method": "Our harmonic sums over the modes of cells 1 and 2, in r²SCAN without spin, by our plane-wave PAW DFT code, at constant volume and with no part for electrons or spins.", "known_error": "They weren't checked against measurements. They leave out anharmonicity, expansion, the glass transition and the configurational entropy.", "heat_capacity_j_per_g_k": {"100 K": 0.361, "150 K": 0.458, "200 K": 0.506, "250 K": 0.531, "300 K": 0.546, "400 K": 0.562, "500 K": 0.57, "600 K": 0.574}, "vibrational_entropy_at_300_k_j_per_k_and_mole_of_atoms": 34.1, "zero_point_energy_mev_per_atom": 31.9}, "run_times": ["r²SCAN ground state and Kubo–Greenwood sums in our DFT code, 6 runs (100 atoms): 166 to 251 s each on 16 vCPUs (AMD EPYC).", "r²SCAN relaxation, perturbation theory and Allen–Feldman sums in our DFT code, 2 runs (100 atoms): 739 to 853 s each on 16 vCPUs (AMD EPYC)."]}